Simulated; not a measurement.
{"material": "In₀.₁₂₅Al₀.₅₆₂₅Ga₀.₃₁₂₅N/GaN on GaN(0001)", "family": "junctions of wurtzite nitrides and oxides", "design": {"substrate": "GaN", "face": "0001", "first": "In0.125Al0.5625Ga0.3125N", "second": "GaN"}, "junction": "In₀.₁₂₅Al₀.₅₆₂₅Ga₀.₃₁₂₅N/GaN on GaN(0001)", "substrate": "GaN", "face": "0001", "method": "VASP. Each layer is strained to the substrate's lattice and relaxed in r²SCAN+rVV10. Its band edges are HSE06's, plus the shift that spin–orbit coupling gives the valence edge in r²SCAN. A superlattice of the two, relaxed in r²SCAN, lines them up. An alloy's conduction edge is the centre of its lowest unfolded valley.", "check_against_measurements": {"summary": "Against ten measured wurtzite junctions, all with GaN or ZnO as one side, changes in the barrier for holes were worse than predicting none. That comes from ScAlN on GaN, which missed a second-hand value (Jin et al., 2020, as quoted by Lonergan et al., 2026) by 0.79 eV. Our DFT code gives the same barrier within 0.01, and the cause is unchecked. Scandium was left out of these rules after that was seen. The other nine missed by 0.07 on average, where their measured barriers average only 0.11 and none is over 0.25, so they miss the bar too. Of four barriers for electrons, two came out at about half the measured value, and one at over twice it. Larger barriers are unchecked, and the gaps weren't scored.", "properties": {"barrier for electrons": {"bar": "missed, with only four measured junctions against the six needed, which were 0.18 eV off on barriers that average 0.33", "least_change_taken_as_resolved": "0.35 eV"}, "barrier for holes": {"bar": "missed, with an error in a change of 0.25 eV, or 0.09 without one junction with scandium, where predicting no change has 0.17 and the bar is half of that", "least_change_taken_as_resolved": "0.35 eV"}}, "failed": {"barrier for holes, counting one junction with scandium, which was then left out of the family": "an error in a change of 0.25 eV, against a bar of 0.09 and 0.17 for predicting no change"}}, "limits": "The atoms are at rest and the interfaces abrupt. Each layer is taken as coherent and uniform, whether or not it could be grown so. This method's gaps are mostly too small, by up to about 0.3 eV in cubic III–V compounds, 0.5 in cubic II–VI ones and 0.9 in ZnO, so it can close a narrow gap that is really open. On this polar face the layers' polarisation gives them fields. The barriers are the steps at the interfaces, without those. An alloy's small cell can split its top valence bands without any strain, which lifts its valence edge. The small cell also mixes the valleys, so the conduction edge can lie 0.3 eV above the cell's lowest level, and is then uncertain by about 0.1. The line-up is the mean over two cuts of the alloy's cell, of which the first is shown.", "definition": "A barrier is the step in energy that a carrier meets in passing from the first layer into the second, as the mean of the superlattice's two interfaces. For electrons it is the second layer's conduction edge less the first's, and for holes the first layer's valence edge less the second's.", "barriers_eV": {"HSE06": {"electrons": -0.241, "holes": -0.32}, "HSE06 with spin–orbit coupling": {"electrons": -0.241, "holes": -0.314}}, "alignment_as_calculated": "of type I, with both carriers in the second layer, though its smaller barrier is near enough to zero for the method's error to change the type", "fields_along_0001_in_the_superlattices_layers_MV_per_cm": [1.6, -1.3], "first_layer": {"material": "In0.125Al0.5625Ga0.3125N", "cell": "one special quasirandom structure of 32 atoms", "unstrained_a_by_Vegards_law_A": 3.182, "mean_strain_in_plane_percent": 0.0, "strain_along_growth_axis_percent": 0.22, "mean_tensile_stress_in_plane_GPa": 0.3, "mean_bond_lengths_A": {"Al–N": 1.904, "Ga–N": 1.956, "In–N": 2.098}, "band_gap_eV": {"HSE06": 3.785, "HSE06 with spin–orbit coupling": 3.778}, "HSE06_valleys_above_conduction_edge_eV": {"Γ": [0.0], "U": [1.83, 1.78, 1.78], "K": [2.33], "M": [2.65, 2.63, 2.63]}, "r2SCAN_splitting_of_top_two_valence_bands_by_strain_and_the_cells_low_symmetry_eV": 0.016, "structure_before_relaxing": {"cell_A": [[6.364, 0.0, 0.0], [-3.182, 5.511, 0.0], [0.0, 0.0, 10.258]], "symbols": ["Al", "N", "In", "N", "Al", "N", "Ga", "N", "Al", "N", "Ga", "N", "Al", "N", "Al", "N", "Al", "N", "Al", "N", "In", "N", "Ga", "N", "Al", "N", "Al", "N", "Ga", "N", "Ga", "N"], "positions_A": [[0.0, 1.837, 1.282], [0.0, 1.837, 3.206], [1.591, 0.919, 3.847], [1.591, 0.919, 0.641], [0.0, 1.837, 6.411], [0.0, 1.837, 8.335], [1.591, 0.919, 8.976], [1.591, 0.919, 5.77], [-1.591, 4.593, 1.282], [-1.591, 4.593, 3.206], [0.0, 3.674, 3.847], [0.0, 3.674, 0.641], [-1.591, 4.593, 6.411], [-1.591, 4.593, 8.335], [0.0, 3.674, 8.976], [0.0, 3.674, 5.77], [3.182, 1.837, 1.282], [3.182, 1.837, 3.206], [4.773, 0.919, 3.847], [4.773, 0.919, 0.641], [3.182, 1.837, 6.411], [3.182, 1.837, 8.335], [4.773, 0.919, 8.976], [4.773, 0.919, 5.77], [1.591, 4.593, 1.282], [1.591, 4.593, 3.206], [3.182, 3.674, 3.847], [3.182, 3.674, 0.641], [1.591, 4.593, 6.411], [1.591, 4.593, 8.335], [3.182, 3.674, 8.976], [3.182, 3.674, 5.77]]}, "structure_after_relaxing": {"cell_A": [[6.364, 0.0, 0.0], [-3.182, 5.511, 0.0], [0.0, 0.0, 10.281]], "symbols": ["Al", "N", "In", "N", "Al", "N", "Ga", "N", "Al", "N", "Ga", "N", "Al", "N", "Al", "N", "Al", "N", "Al", "N", "In", "N", "Ga", "N", "Al", "N", "Al", "N", "Ga", "N", "Ga", "N"], "positions_A": [[-0.016, 1.857, 1.245], [-0.123, 1.888, 3.109], [1.574, 0.909, 3.827], [1.582, 0.913, 0.736], [-0.014, 1.833, 6.445], [-0.021, 1.874, 8.361], [1.561, 0.901, 9.037], [1.471, 0.849, 5.945], [-1.582, 4.569, 1.245], [-1.608, 4.461, 3.109], [-0.011, 3.668, 3.834], [0.009, 3.679, 0.617], [-1.601, 4.583, 6.445], [-1.569, 4.557, 8.361], [-0.004, 3.672, 8.989], [-0.037, 3.653, 5.823], [3.198, 1.846, 1.262], [3.302, 1.906, 3.164], [4.791, 0.925, 3.774], [4.78, 0.902, 0.718], [3.22, 1.859, 6.448], [3.179, 1.836, 8.558], [4.786, 0.898, 9.052], [4.915, 0.893, 5.673], [1.581, 4.587, 1.283], [1.613, 4.605, 3.192], [3.196, 3.686, 3.774], [3.171, 3.688, 0.718], [1.609, 4.603, 6.377], [1.557, 4.573, 8.361], [3.171, 3.696, 9.052], [3.231, 3.81, 5.673]]}}, "second_layer": {"material": "GaN", "cell": "four atoms", "unstrained_a_by_Vegards_law_A": 3.182, "mean_strain_in_plane_percent": 0.0, "strain_along_growth_axis_percent": -0.0, "mean_tensile_stress_in_plane_GPa": 0.0, "mean_bond_lengths_A": {"Ga–N": 1.947}, "band_gap_eV": {"HSE06": 3.224, "HSE06 with spin–orbit coupling": 3.223}, "HSE06_valleys_above_conduction_edge_eV": {"Γ": [-0.0], "U": [2.18, 2.18, 2.18], "K": [3.11], "M": [3.15, 3.15, 3.15]}, "r2SCAN_splitting_of_top_two_valence_bands_eV": 0.004, "structure_before_relaxing": {"cell_A": [[3.182, 0.0, 0.0], [-1.591, 2.756, 0.0], [0.0, 0.0, 5.181]], "symbols": ["Ga", "N", "Ga", "N"], "positions_A": [[0.0, 1.837, 1.295], [0.0, 1.837, 3.238], [1.591, 0.919, 3.886], [1.591, 0.919, 0.648]]}, "structure_after_relaxing": {"cell_A": [[3.182, 0.0, 0.0], [-1.591, 2.756, 0.0], [0.0, 0.0, 5.181]], "symbols": ["Ga", "N", "Ga", "N"], "positions_A": [[0.0, 1.837, 1.291], [0.0, 1.837, 3.243], [1.591, 0.919, 3.881], [1.591, 0.919, 0.652]]}}, "superlattice_before_relaxing": {"cell_A": [[6.364, 0.0, 0.0], [-3.182, 5.511, 0.0], [0.0, 0.0, 30.964]], "symbols": ["Al", "N", "In", "N", "Al", "N", "Ga", "N", "Al", "N", "Ga", "N", "Al", "N", "Al", "N", "Al", "N", "Al", "N", "In", "N", "Ga", "N", "Al", "N", "Al", "N", "Ga", "N", "Ga", "N", "Al", "N", "In", "N", "Al", "N", "Ga", "N", "Al", "N", "Al", "N", "Al", "N", "Al", "N", "Ga", "N", "Ga", "N", "Ga", "N", "Ga", "N", "Ga", "N", "Ga", "N", "Ga", "N", "Ga", "N", "Ga", "N", "Ga", "N", "Ga", "N", "Ga", "N", "Ga", "N", "Ga", "N", "Ga", "N", "Ga", "N", "Ga", "N", "Ga", "N", "Ga", "N", "Ga", "N", "Ga", "N", "Ga", "N", "Ga", "N", "Ga", "N"], "positions_A": [[-0.016, 1.857, 1.245], [-0.123, 1.888, 3.109], [1.574, 0.909, 3.827], [1.582, 0.913, 0.736], [-0.014, 1.833, 6.445], [-0.021, 1.874, 8.361], [1.561, 0.901, 9.037], [1.471, 0.849, 5.945], [-1.582, 4.569, 1.245], [-1.608, 4.461, 3.109], [-0.011, 3.668, 3.834], [0.009, 3.679, 0.617], [-1.601, 4.583, 6.445], [-1.569, 4.557, 8.361], [-0.004, 3.672, 8.989], [-0.037, 3.653, 5.823], [3.198, 1.846, 1.262], [3.302, 1.906, 3.164], [4.791, 0.925, 3.774], [4.78, 0.902, 0.718], [3.22, 1.859, 6.448], [3.179, 1.836, 8.558], [4.786, 0.898, 9.052], [4.915, 0.893, 5.673], [1.581, 4.587, 1.283], [1.613, 4.605, 3.192], [3.196, 3.686, 3.774], [3.171, 3.688, 0.718], [1.609, 4.603, 6.377], [1.557, 4.573, 8.361], [3.171, 3.696, 9.052], [3.231, 3.81, 5.673], [-0.016, 1.857, 11.526], [-0.123, 1.888, 13.39], [1.574, 0.909, 14.108], [1.582, 0.913, 11.017], [-1.582, 4.569, 11.526], [-1.608, 4.461, 13.39], [-0.011, 3.668, 14.115], [0.009, 3.679, 10.898], [3.198, 1.846, 11.543], [3.302, 1.906, 13.445], [4.791, 0.925, 14.055], [4.78, 0.902, 10.999], [1.581, 4.587, 11.564], [1.613, 4.605, 13.473], [3.196, 3.686, 14.055], [3.171, 3.688, 10.999], [0.0, 1.837, 16.712], [-0.0, 1.837, 18.664], [1.591, 0.919, 19.302], [1.591, 0.919, 16.073], [0.0, 1.837, 21.892], [-0.0, 1.837, 23.844], [1.591, 0.919, 24.483], [1.591, 0.919, 21.254], [0.0, 1.837, 27.073], [-0.0, 1.837, 29.025], [1.591, 0.919, 29.664], [1.591, 0.919, 26.435], [-1.591, 4.593, 16.712], [-1.591, 4.593, 18.664], [-0.0, 3.674, 19.302], [0.0, 3.674, 16.073], [-1.591, 4.593, 21.892], [-1.591, 4.593, 23.844], [-0.0, 3.674, 24.483], [0.0, 3.674, 21.254], [-1.591, 4.593, 27.073], [-1.591, 4.593, 29.025], [-0.0, 3.674, 29.664], [0.0, 3.674, 26.435], [3.182, 1.837, 16.712], [3.182, 1.837, 18.664], [4.773, 0.919, 19.302], [4.773, 0.919, 16.073], [3.182, 1.837, 21.892], [3.182, 1.837, 23.844], [4.773, 0.919, 24.483], [4.773, 0.919, 21.254], [3.182, 1.837, 27.073], [3.182, 1.837, 29.025], [4.773, 0.919, 29.664], [4.773, 0.919, 26.435], [1.591, 4.593, 16.712], [1.591, 4.593, 18.664], [3.182, 3.674, 19.302], [3.182, 3.674, 16.073], [1.591, 4.593, 21.892], [1.591, 4.593, 23.844], [3.182, 3.674, 24.483], [3.182, 3.674, 21.254], [1.591, 4.593, 27.073], [1.591, 4.593, 29.025], [3.182, 3.674, 29.664], [3.182, 3.674, 26.435]]}, "superlattice_after_relaxing": {"cell_A": [[6.364, 0.0, 0.0], [-3.182, 5.511, 0.0], [0.0, 0.0, 30.964]], "symbols": ["Al", "N", "In", "N", "Al", "N", "Ga", "N", "Al", "N", "Ga", "N", "Al", "N", "Al", "N", "Al", "N", "Al", "N", "In", "N", "Ga", "N", "Al", "N", "Al", "N", "Ga", "N", "Ga", "N", "Al", "N", "In", "N", "Al", "N", "Ga", "N", "Al", "N", "Al", "N", "Al", "N", "Al", "N", "Ga", "N", "Ga", "N", "Ga", "N", "Ga", "N", "Ga", "N", "Ga", "N", "Ga", "N", "Ga", "N", "Ga", "N", "Ga", "N", "Ga", "N", "Ga", "N", "Ga", "N", "Ga", "N", "Ga", "N", "Ga", "N", "Ga", "N", "Ga", "N", "Ga", "N", "Ga", "N", "Ga", "N", "Ga", "N", "Ga", "N", "Ga", "N"], "positions_A": [[-0.011, 1.853, 1.233], [-0.121, 1.881, 3.097], [1.577, 0.911, 3.825], [1.602, 0.925, 0.718], [-0.015, 1.834, 6.439], [-0.025, 1.874, 8.354], [1.554, 0.897, 9.031], [1.47, 0.849, 5.94], [-1.583, 4.575, 1.233], [-1.614, 4.466, 3.097], [-0.01, 3.668, 3.81], [0.015, 3.683, 0.669], [-1.601, 4.581, 6.439], [-1.572, 4.552, 8.354], [-0.009, 3.669, 8.991], [-0.038, 3.652, 5.806], [3.208, 1.852, 1.265], [3.307, 1.909, 3.161], [4.794, 0.924, 3.772], [4.775, 0.915, 0.678], [3.22, 1.859, 6.445], [3.174, 1.832, 8.554], [4.783, 0.895, 9.047], [4.914, 0.892, 5.669], [1.595, 4.595, 1.263], [1.622, 4.611, 3.175], [3.198, 3.69, 3.772], [3.18, 3.678, 0.678], [1.605, 4.601, 6.374], [1.55, 4.569, 8.357], [3.166, 3.695, 9.047], [3.229, 3.81, 5.669], [-0.025, 1.848, 11.531], [-0.134, 1.873, 13.399], [1.584, 0.914, 14.105], [1.573, 0.908, 11.011], [-1.594, 4.566, 11.531], [-1.627, 4.458, 13.399], [-0.014, 3.666, 14.091], [0.001, 3.675, 10.904], [3.191, 1.843, 11.526], [3.297, 1.903, 13.413], [4.763, 0.928, 14.065], [4.775, 0.897, 10.989], [1.58, 4.586, 11.564], [1.616, 4.608, 13.475], [3.185, 3.66, 14.065], [3.165, 3.686, 10.989], [-0.029, 1.838, 16.721], [-0.014, 1.84, 18.673], [1.59, 0.918, 19.281], [1.586, 0.915, 16.218], [0.003, 1.837, 21.891], [0.005, 1.839, 23.852], [1.595, 0.921, 24.492], [1.593, 0.92, 21.247], [0.007, 1.839, 27.091], [0.01, 1.838, 29.051], [1.602, 0.925, 29.703], [1.597, 0.922, 26.45], [-1.604, 4.567, 16.721], [-1.596, 4.579, 18.673], [0.003, 3.676, 19.299], [-0.007, 3.67, 16.053], [-1.589, 4.595, 21.891], [-1.587, 4.596, 23.852], [0.002, 3.676, 24.495], [0.005, 3.677, 21.258], [-1.586, 4.598, 27.091], [-1.585, 4.6, 29.051], [0.012, 3.681, 29.677], [0.004, 3.676, 26.453], [3.201, 1.848, 16.709], [3.192, 1.843, 18.666], [4.77, 0.913, 19.307], [4.768, 0.92, 15.984], [3.181, 1.837, 21.895], [3.186, 1.839, 23.854], [4.778, 0.923, 24.494], [4.773, 0.916, 21.262], [3.187, 1.84, 27.088], [3.187, 1.84, 29.046], [4.777, 0.918, 29.681], [4.779, 0.924, 26.451], [1.595, 4.595, 16.662], [1.593, 4.594, 18.635], [3.175, 3.675, 19.307], [3.18, 3.669, 15.984], [1.592, 4.593, 21.906], [1.595, 4.595, 23.862], [3.188, 3.676, 24.494], [3.179, 3.676, 21.262], [1.597, 4.597, 27.082], [1.599, 4.597, 29.034], [3.184, 3.678, 29.681], [3.19, 3.677, 26.451]]}, "run_times": ["r²SCAN+rVV10 relaxation of a strained layer in VASP, 2 runs (4 to 32 atoms): 84 to 1,308 s each on 16 vCPUs (Intel Xeon).", "r²SCAN and HSE06 levels of a strained layer in VASP, 2 runs (4 to 32 atoms): 319 to 1,293 s each on 16 vCPUs (AMD EPYC, Intel Xeon).", "r²SCAN levels of a strained layer, without and with spin–orbit coupling, in VASP, 2 runs (4 to 32 atoms): 88 to 773 s each on 16 vCPUs (AMD EPYC, Intel Xeon).", "r²SCAN relaxation of the superlattice in VASP, 2 runs (96 atoms): 1,299 to 2,016 s each on 60 vCPUs (AMD EPYC)."]}